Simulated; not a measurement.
{"formula": "YBiO3", "space_group": "R3c", "property": "point defect", "of": {"defect": "Sn on Bi's site"}, "method": {"name": "HSE06 supercell at one k-point, with the atoms held where r²SCAN left them after a search in PBEsol, and corrected for its size", "program": "VASP 6.6.1, with our DFT code for the band gap and the permittivities, and pydefect 0.10.1 for the correction"}, "notes": ["Charges from +1 to −1 were calculated, in a supercell of 60 atoms whose images lie 10.5 Å apart. There, at one mean-value k-point, away from Γ, VASP relaxed nine defect structures with PBEsol, and then, with r²SCAN, the best at each charge that the defect held. A relaxation stops, often at its first step in the second functional, once it is predicted to gain under 4 meV more in the first or 8 meV in the second, and that gain is counted. One that runs out of steps may have up to 50 meV left. The size correction (after Kumagai and Oba) uses a static permittivity of 21 to 26 by axis.", "Only the nearest neighbours are listed, so longer bonds may be left out.", "In such a compound of Bi, HSE06's gap may be too wide as well as too narrow, and the levels' depths err with it.", "The remaining notes are on the crystal's structure and ground state.", "With spin–orbit coupling a gap in r²SCAN is usually too narrow, so it needn't be nearer the real one than the gap without."], "caution": "The crystal's structure or ground state is in some doubt; see the notes after the results.", "values": {"host_band_gap_eV": 4.3, "stable_charges": [1, -1], "transition_levels": [{"charges": "+1/-1", "above_valence_band_eV": 2.38, "below_conduction_band_eV": 1.93}]}, "structure": {"cell": {"a": 6.055, "c": 15.025}, "sites": [["Y", "6a", 0, 0, 0], ["Bi", "6a", 0, 0, 0.2119], ["O", "18b", 0.0464, 0.2907, 0.1118]], "relaxed_in": "r²SCAN", "starting_structure": "a calculated one from the Materials Project"}, "ground_state": {"method": "r²SCAN", "program": "our DFT code", "energy_above_hull_meV_per_atom": 65, "magnetic_order": "none"}, "notes_on_the_results": {"notes": ["VASP then ran HSE06 on three of the defect's structures and on the perfect cell, with the atoms held. Those are the states that were stable in r²SCAN or might become so, and the hybrid hasn't tested any other charge. The valence-band top is the perfect cell's highest level, moved by r²SCAN's step from its k-point to the true top, and the gap of 4.3 eV is HSE06's by our DFT code. These values leave out spin–orbit coupling, which narrows the ground state's gap by 0.46 eV.", "As the Fermi level rises through the gap, the defect's charge goes from +1 to −1. (+1/−1) lies 2.38 eV above the valence-band top and 1.93 eV below the conduction-band bottom. It takes more than one electron at once (negative U), and there the charge 0 lies 0.55 eV higher.", "Counting from the valence-band top, the study from r²SCAN's energies, in the same gap, has (+1/−1) at 2.51 eV.", "At a charge of −1, it has 6 O at 2.25 to 2.78 Å, where Bi had 6 O at 2.22 to 2.64 Å. At a charge of +1, it has 6 O at 2.10 to 2.18 Å, where Bi had 6 O at 2.22 to 2.64 Å.", "The remaining notes are on the crystal's structure and ground state.", "Another structure of this formula, one built by analogy in space group C2/c, lies 14 meV per atom below the crystal.", "Without spin–orbit coupling, a wide gap in r²SCAN of an oxide of Bi is typically within about 10% of the measured edge of absorption."], "on_the_method": {"known_error": "Twenty donors' levels were 0.13 eV from measured ones on average, but the eight deeper than 0.1 eV were 0.3 off and the worst 1.2."}}, "run_times": {"this_property": ["Our DFT code, r²SCAN single point (10 atoms, 4×4×4 k-mesh): 9 s on 4 vCPUs (Intel Xeon Platinum 8488C).", "Our DFT code, HSE06 single point with band energies (10 atoms, 3×3×3 k-mesh, bands at 4 k-points): 24 s on 16 vCPUs (AMD EPYC).", "Our DFT code, r²SCAN single point with band energies (10 atoms, 5×5×5 k-mesh, bands at 4 k-points): 8 s on 4 vCPUs (AMD EPYC).", "Our DFT code, r²SCAN DFPT Γ-point phonons, permittivity and Born charges with their ground state (10 atoms, 4×4×4 k-mesh, further k-points of its own for the field's response): 20 s on 16 vCPUs (AMD EPYC).", "pydefect, finite-size charge corrections, 10 runs: 2 to 3 s each on 4 vCPUs (AMD EPYC), summing to 28 s.", "Its runs, timed or not, include those on the perfect crystal, and the semilocal search for the defect's structures."]}}